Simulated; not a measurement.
{"formula": "NaInS2", "space_group": "R-3m", "property": "Seebeck coefficient against doping and temperature", "of": {"carriers": "holes"}, "method": {"name": "Boltzmann equation at a constant relaxation time, on r²SCAN's bands with spin–orbit coupling", "program": "The DFT code and BoltzTraP2 26.3.1", "known_error": "In our only tests with gaps over 1 eV in r²SCAN, on three oxides and TiCoSb, whose gaps reach 2.2 eV, it fell short of all 14 measured coefficients, typically by a third."}, "notes": ["BoltzTraP2 interpolated the bands from 519 k-points that symmetry leaves distinct, and misses further points near the edges by about 2 meV.", "Each mass is that of one parabolic band with as many holes and the same conductivity or Seebeck coefficient.", "The values without an axis are for grains of all orientations side by side.", "While one sign of carrier conducts, the coefficient depends on how the relaxation time changes with energy, and not on its length. The second set of values has scattering in proportion to the density of states, which in doped crystals missed measurements by more, nearly always falling short, and sometimes had the wrong sign.", "Doping only moves the Fermi level in the static crystal's bands, which is crude at 10²¹ per cm³. Phonon drag and polarons are left out, and whether the crystal can be so doped or so heated isn't calculated.", "The remaining notes are on the crystal's structure and ground state.", "The gap in r²SCAN is typically 20 to 30% too narrow, by our tests."], "caution": "Some of these results are doubtful; see the notes after them.", "structure": {"cell": {"a": 3.822, "c": 19.915}, "sites": [["Na", "3a", 0, 0, 0], ["In", "3b", 0, 0, 0.5], ["S", "6c", 0, 0, 0.24]], "relaxed_in": "r²SCAN", "starting_structure": "a measured one from the Crystallography Open Database"}, "values": {"net_doping_per_cm3": [1e+18, 1e+19, 1e+20, 1e+21], "seebeck_coefficient_microvolt_per_K": {"300 K": [702, 503, 307, 128], "600 K": [785, 587, 389, 198], "900 K": [834, 636, 438, 244]}, "seebeck_coefficient_with_scattering_by_density_of_states_microvolt_per_K": {"300 K": [648, 450, 256, 92], "600 K": [739, 540, 343, 156], "900 K": [791, 593, 395, 203]}, "seebeck_coefficient_by_axis_microvolt_per_K": {"a": {"300 K": [702, 504, 308, 129], "600 K": [783, 585, 387, 195], "900 K": [828, 630, 432, 237]}, "c": {"300 K": [686, 487, 290, 107], "600 K": [816, 618, 422, 247], "900 K": [909, 711, 514, 325]}}, "conductivity_over_relaxation_time_1e18_per_ohm_m_s": {"300 K": [0.029, 0.29, 2.8, 25], "600 K": [0.023, 0.23, 2.3, 21], "900 K": [0.019, 0.19, 1.9, 18]}, "conductivity_over_relaxation_time_by_axis_1e18_per_ohm_m_s": {"a": {"300 K": [0.041, 0.41, 4.0, 36], "600 K": [0.033, 0.32, 3.2, 30], "900 K": [0.027, 0.27, 2.7, 25]}, "c": {"300 K": [0.0048, 0.048, 0.47, 3.7], "600 K": [0.0038, 0.038, 0.37, 3.5], "900 K": [0.0041, 0.041, 0.42, 4.2]}}, "fermi_level_below_the_valence_band_top_eV": {"300 K": [-0.15, -0.09, -0.03, 0.05], "600 K": [-0.36, -0.24, -0.12, 0.02], "900 K": [-0.59, -0.41, -0.23, -0.04]}, "conductivity_mass_in_electron_masses": {"300 K": [0.98, 0.98, 1.0, 1.1], "600 K": [1.2, 1.2, 1.2, 1.3], "900 K": [1.5, 1.5, 1.5, 1.5]}, "seebeck_mass_in_electron_masses": {"300 K": [5.0, 5.0, 5.0, 4.9], "600 K": [4.8, 4.8, 4.8, 4.7], "900 K": [4.7, 4.7, 4.7, 4.6]}, "highest_power_factor_over_relaxation_time_1e10_W_per_m_K2_s": {"300 K": 43, "600 K": 83, "900 K": 110}, "doping_at_that_power_factor_per_cm3": {"300 K": 7e+20, "600 K": 1e+21, "900 K": 1e+21}, "seebeck_coefficient_at_that_power_factor_microvolt_per_K": {"300 K": 158, "600 K": 198, "900 K": 244}, "gap_of_these_bands_eV": 2.31}, "ground_state": {"method": "r²SCAN", "program": "dft", "energy_above_hull_meV_per_atom": 0, "magnetic_order": "none"}, "notes_on_the_results": {"notes": ["The bands have a gap of 2.31 eV, against a gap of 2.31 eV without spin–orbit coupling.", "Within 0.3 eV of their top, the valence bands have maxima at a point near k = (0, 0.13, 1.01) (6 valleys) and at the zone-boundary point k = (0, 0, 1.5) (one valley, 0.08 eV lower). Here k is in the reciprocal axes of the conventional cell. Valleys with a barrier of under 15 meV between them count as one.", "The highest power factor is sought among the dopings of 10¹⁷ to 10²¹ per cm³ that give the coefficient the carriers' own sign, and leave the Fermi level within 0.5 eV of the gap. At 600 and 900 K it is still rising at one of those limits.", "The remaining notes are on the crystal's structure and ground state.", "Learned potentials relaxed some other structures of this formula and put them higher, and DFT didn't calculate them, so one may still be lower."]}, "run_times": {"this_property": ["r²SCAN+SOC single point with band energies (4 atoms, 108 k-points, bands at 58 k-points): 9 s on 4 vCPUs (AMD EPYC).", "r²SCAN+SOC single point with band energies, 2 runs (4 atoms, 108 k-points): 7 s (bands at 240 k-points) and 7 s (bands at 261 k-points) on 16 vCPUs (AMD EPYC).", "BoltzTraP2, band interpolation and Boltzmann transport (4 atoms, 6 bands, 519 irreducible k-points): 8 s on 4 vCPUs (AMD EPYC).", "BoltzTraP2, band interpolation and search for valleys (4 atoms, 6 bands, 519 irreducible k-points): 5 s on 4 vCPUs (AMD EPYC).", "Together these used 5.2 vCPU-minutes."]}}